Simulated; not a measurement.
{"formula": "NaSrCrO4", "space_group": "P2_1/m", "property": "electric field gradients and quadrupole couplings", "method": {"name": "r²SCAN+U (U = 1 eV on Cr)", "program": "dft", "known_error": "In our tests on 74 crystals, none a known magnet or with a U, 83 quadrupole couplings lay typically 10% from the measured ones, but small ones can be far off, and in four salts with nearly degenerate d orbitals Fe's Mössbauer splittings were mostly 1.6 to 3 times too large."}, "notes": ["The gradients are for atoms at rest. Vzz is the tensor's principal value of largest size. A coupling is the size of eQVzz/h, for the isotope's tabulated quadrupole moment Q (Stone, IAEA, INDC(NDS)-0833, 2021). A site's number counts its element's sites in the structure's order.", "The gradients are those of the magnetic state, whose order, uneven filling of the orbitals or slight distortion can give a site a gradient or an asymmetry that the structure's symmetry forbids. Where it makes a site's atoms differ, the largest is given. An NQR line leaves out the hyperfine field of that order, which would split it.", "The remaining notes are on the crystal's structure and ground state.", "r²SCAN+U can choose the wrong magnetic order, or give one to a crystal that really has none."], "caution": "Some of these results are doubtful; see the notes after them.", "structure": {"cell": {"a": 5.645, "b": 5.76, "c": 6.739, "beta": 109.94}, "sites": [["Na", "2e", 0.1505, 0.25, 0.017], ["Sr", "2e", 0.2691, 0.25, 0.5566], ["Cr", "2e", 0.7253, 0.25, 0.1793], ["O", "2e", 0.5406, 0.25, 0.3315], ["O", "2e", 0.5912, 0.25, 0.9192], ["O", "4f", 0.0643, 0.5222, 0.7453]], "relaxed_in": "r²SCAN+U (U = 1 eV on Cr)", "starting_structure": "a calculated one from the Alexandria database"}, "values": {"sites": {"Na": {"Vzz_1e21_V_per_m2": -1.05, "asymmetry": 0.73, "Vzz_axis": "at 42° to its shortest bond (to O)", "isotope": "23Na", "quadrupole_coupling_size_MHz": 2.65, "highest_NQR_line_MHz": 1.44}, "Sr": {"Vzz_1e21_V_per_m2": -6.18, "asymmetry": 0.99, "isotope": "87Sr", "quadrupole_coupling_size_MHz": 45.6, "highest_NQR_line_MHz": 6.95}, "Cr": {"Vzz_1e21_V_per_m2": -8.9, "asymmetry": 0.0, "isotope": "53Cr", "quadrupole_coupling_size_MHz": 32.3, "highest_NQR_line_MHz": 16.1}, "O1": {"Vzz_1e21_V_per_m2": -3.78, "asymmetry": 0.2, "isotope": "17O", "quadrupole_coupling_size_MHz": 2.34, "highest_NQR_line_MHz": 0.697}, "O2": {"Vzz_1e21_V_per_m2": -3.06, "asymmetry": 0.42, "isotope": "17O", "quadrupole_coupling_size_MHz": 1.89, "highest_NQR_line_MHz": 0.55}, "O3": {"Vzz_1e21_V_per_m2": -5.45, "asymmetry": 0.84, "isotope": "17O", "quadrupole_coupling_size_MHz": 3.37, "highest_NQR_line_MHz": 0.916}}}, "ground_state": {"method": "r²SCAN+U", "program": "dft", "energy_above_hull_meV_per_atom": 26, "magnetic_order": "ferromagnetic", "kind_of_order_is_decided_in_this_method": false}, "notes_on_the_results": {"notes": ["Where the asymmetry is near 1, Vzz's sign and axis say little.", "The remaining notes are on the crystal's structure and ground state.", "The magnetic order is undecided, since the lowest states are too close to rank with confidence.", "The gap depends on the order: in r²SCAN+U and on the same k-points, another state, with opposed spins and no net moment, has a gap that is 0.12 eV wider.", "The electrons with a U may settle in several states, and this is the lowest that a search found in this cell.", "In our tests on oxides of tetravalent or pentavalent Cr, so narrow a gap in r²SCAN with a U was typically a quarter of HSE06's. So it may be several times too narrow, though the only one that we could set against measurement was too wide."]}, "run_times": {"this_property": ["r²SCAN+U single point with electric field gradients (14 atoms, 200 k-points, spin-polarised): 23 s on 16 vCPUs (Intel Xeon)."]}}